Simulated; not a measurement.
{"formula": "Co3Ge2", "space_group": "Cmcm", "property": "orbital make-up of the electronic states", "method": {"name": "r²SCAN, with Löwdin's projections of the states", "program": "our DFT code", "known_error": "In our tests on 61 crystals, our DFT code and VASP agreed within 0.05 eV on a centre and 1 point on a share nine times in ten, but another choice of orbitals often changes a share by 10 to 60% of itself, and typically moves a centre by 0.1 eV, or by 0.3 for an early metal's d and 0.7 for a metal's p."}, "notes": ["Our DFT code projects the states on free atoms' orbitals, made orthogonal by Löwdin's method, and our own script averages over energy, so counts and shares are approximate.", "A shell's centre is the mean energy of the middle 80% of its filled states, over all its element's atoms, and its marks are the means around their 10% and 90% points. Its count includes its share of the bonds, so a formally empty shell has one too.", "Energies are from the Fermi level, and states are counted down to −12 eV, or −17 for Ge 4s and Ge 4p. A shell may have gaps between its marks, so its centre is a mean and needn't be a level. Weight in a distant band can pull a mark far out, and the centre too.", "Densities of states are of both spins, and are converged to about 5%, except beside narrow peaks and in dips. Those at the Fermi level are averaged over about 0.1 eV, so beside a steep edge they take in its tail.", "The rest of the states lies in shells that aren't named, such as most elements' outer s, or in no orbital, as between the atoms. Most metals' empty p shells aren't projected on, so their neighbours' counts and shares take in part of that weight.", "The remaining notes are on the crystal's structure and ground state.", "r²SCAN puts the magnetic metals Cr, Fe and Co too low in energy beside many of their compounds, so one that has been made can seem unstable, most of all where that element is among its competing phases.", "r²SCAN can give a metal moments that are too large, or that the real one lacks, and can choose the wrong order."], "caution": "The crystal's structure or ground state is in some doubt; see the notes after the results.", "structure": {"cell": {"a": 2.916, "b": 11.761, "c": 7.291}, "sites": [["Co", "4c", 0, 0.471, 0.25], ["Co", "8f", 0, 0.3382, 0.5588], ["Ge", "4a", 0, 0, 0], ["Ge", "4c", 0, 0.2701, 0.25]], "relaxed_in": "r²SCAN", "starting_structure": "a calculated one from the Alexandria database"}, "values": {"filled_shells": {"Co 3d": {"electrons_per_atom": 7.9, "centre_eV": -1.82, "lower_mark_eV": -3.9, "upper_mark_eV": -0.6}, "Ge 4s": {"electrons_per_atom": 1.5, "centre_eV": -9.29, "lower_mark_eV": -11.4, "upper_mark_eV": -4.5}, "Ge 4p": {"electrons_per_atom": 3.0, "centre_eV": -3.93, "lower_mark_eV": -7.4, "upper_mark_eV": -1.3}}, "states_at_the_fermi_level_per_eV_per_atom": 0.48, "mean_states_per_eV_per_atom_in_ranges_from_the_fermi_level": {"−1.5 to 0 eV": 1.55, "−0.3 to 0 eV": 0.67, "0 to 0.3 eV": 0.37, "0 to 1.5 eV": 0.52}, "shares_at_the_fermi_level_percent": {"Co 3d": 76, "Ge 4p": 14, "Ge 4s": 2, "the rest": 7}, "states_at_the_fermi_level_per_eV_per_atom_of_its_element": {"Co 3d": 0.61, "Ge 4s": 0.021, "Ge 4p": 0.17}}, "ground_state": {"method": "r²SCAN", "program": "our DFT code", "energy_above_hull_meV_per_atom": 142, "magnetic_order": "ferrimagnetic"}, "notes_on_the_results": {"notes": ["Within 1.5 eV of the Fermi level the density of states, per eV and atom and averaged over about 0.1 eV, is highest (2.12) at −0.95 eV. Within 1.5 eV of the Fermi level it is lowest (0.35) at +0.20 eV.", "The remaining notes are on the crystal's structure and ground state.", "Another structure of this formula, one from OQMD in space group R-3m, lies 83 meV per atom below the crystal."]}, "run_times": {"this_property": ["Our DFT code, r²SCAN single point with density of states (10 atoms, 845 k-points, 4,761-point k-mesh for the density of states, spin-polarised): 1.7 min on 16 vCPUs (AMD EPYC)."]}}